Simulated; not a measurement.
{"formula": "Hf5AgSn3", "space_group": "P6_3/mcm", "property": "orbital make-up of the electronic states", "method": {"name": "r²SCAN, with Löwdin's projections of the states", "program": "our DFT code", "known_error": "In our tests on 61 crystals, our DFT code and VASP agreed within 0.05 eV on a centre and 1 point on a share nine times in ten, but another choice of orbitals often changes a share by 10 to 60% of itself, and typically moves a centre by 0.1 eV, or by 0.3 for an early metal's d and 0.7 for a metal's p."}, "notes": ["Our DFT code projects the states on free atoms' orbitals, made orthogonal by Löwdin's method, and our own script averages over energy, so counts and shares are approximate.", "A shell's centre is the mean energy of the middle 80% of its filled states, over all its element's atoms, and its marks are the means around their 10% and 90% points. Its count includes its share of the bonds, so a formally empty shell has one too.", "Energies are from the Fermi level, and states are counted down to −12 eV, or −17 for Hf 5d, Sn 5s and Sn 5p. A shell may have gaps between its marks, so its centre is a mean and needn't be a level. Weight in a distant band can pull a mark far out, and the centre too.", "Densities of states are of both spins, and are converged to about 5%, except beside narrow peaks and in dips. Those at the Fermi level are averaged over about 0.1 eV, so beside a steep edge they take in its tail.", "The rest of the states lies in shells that aren't named, such as most elements' outer s, or in no orbital, as between the atoms. Most metals' empty p shells aren't projected on, so their neighbours' counts and shares take in part of that weight.", "These states are calculated without spin–orbit coupling, which would split Hf 5d and Sn 5p."], "structure": {"cell": {"a": 8.632, "c": 5.859}, "sites": [["Hf", "4d", "1/3", "2/3", 0], ["Hf", "6g", 0.2846, 0, 0.25], ["Ag", "2b", 0, 0, 0], ["Sn", "6g", 0.6225, 0, 0.25]], "relaxed_in": "r²SCAN", "starting_structure": "a calculated one from the Materials Cloud three-dimensional crystals database, as copied in the data set Massive Atomic Diversity"}, "values": {"filled_shells": {"Hf 5d": {"electrons_per_atom": 3.2, "centre_eV": -1.97, "lower_mark_eV": -6.0, "upper_mark_eV": -0.3}, "Ag 4d": {"electrons_per_atom": 9.7, "centre_eV": -5.62, "lower_mark_eV": -6.3, "upper_mark_eV": -4.4}, "Sn 5s": {"electrons_per_atom": 1.3, "centre_eV": -8.13, "lower_mark_eV": -9.5, "upper_mark_eV": -4.7}, "Sn 5p": {"electrons_per_atom": 3.0, "centre_eV": -3.03, "lower_mark_eV": -5.7, "upper_mark_eV": -1.3}}, "states_at_the_fermi_level_per_eV_per_atom": 0.62, "mean_states_per_eV_per_atom_in_ranges_from_the_fermi_level": {"−1.5 to 0 eV": 0.68, "−0.3 to 0 eV": 0.63, "0 to 0.3 eV": 0.73, "0 to 1.5 eV": 0.54}, "shares_at_the_fermi_level_percent": {"Hf 5d": 83, "Sn 5p": 6, "Sn 5s": 1, "Ag 4d": 1, "the rest": 9}, "states_at_the_fermi_level_per_eV_per_atom_of_its_element": {"Hf 5d": 0.92, "Ag 4d": 0.042, "Sn 5s": 0.017, "Sn 5p": 0.11}}, "ground_state": {"method": "r²SCAN", "program": "our DFT code", "energy_above_hull_meV_per_atom": 28, "magnetic_order": "none"}, "notes_on_the_results": {"notes": ["Within 1.5 eV of the Fermi level the density of states, per eV and atom and averaged over about 0.1 eV, is highest (0.87) at −0.55 eV. Within 1.5 eV of the Fermi level it is lowest (0.40) at +0.75 eV."]}, "run_times": {"this_property": ["Our DFT code, r²SCAN single point with density of states (18 atoms, 150 k-points, 891-point k-mesh for the density of states): 57 s on 16 vCPUs (AMD EPYC)."]}}